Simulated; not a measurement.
{"formula": "VW2Mo3", "space_group": "Cmmm", "property": "optical response and colour of a metal", "method": {"name": "r²SCAN", "program": "dft", "known_error": "In our tests on 21 metals, its reflectance near 633 nm missed the measured one by 4 percentage points in the median, but by 19 to 28 in copper, TiN and AuAl₂, and in an earlier test by 38 in VN."}, "notes": ["The spectrum is that of independent particles, without local fields or spin–orbit coupling. The free electrons' damping isn't calculated, but taken as 0.1 eV. The transitions between bands are smeared by 0.1 eV, and their lifetimes, which would smooth peaks and dips, are left out.", "A reflectance is a flat surface's at normal incidence, and the colour is that of its mirror reflection in daylight. They and ε are means over polarisations. The film is free-standing and has that mean ε, and the sunlight is AM1.5G. The sphere is far smaller than the wavelength, and a value for a range is a mean over photon energy.", "The lowest plasmon is taken as the first energy at which ε₁ rises through zero with an ε₂ under 2, or under 5 if that zero is sharp. The strongest peak of energy loss can lie far higher. Over 8 eV ε₁ often grazes zero, so the plasmon can be many eV wide, and another zero could have counted. Its energy hasn't been tested against measurement."], "values": {"unscreened_plasma_energy_of_free_electrons_eV": 7.04, "least_unscreened_plasma_energy_over_polarisations_eV": 6.87, "polarisation_of_plasmon_and_onset": "none, as they are those of the mean ε", "lowest_plasmon_eV": 10.91, "interband_onset_eV": null, "reflectance_percent": {"450 nm": 58, "550 nm": 56, "633 nm": 59, "650 nm": 60}, "permittivity_at_633_nm": {"ε1": -0.94, "ε2": 27}, "interband_ε2": {"0.5 eV": 37, "0.75 eV": 26, "1 eV": 32, "1.25 eV": 35, "1.5 eV": 34, "2 eV": 26, "3 eV": 23, "5 eV": 22}, "plasmonic_quality_−ε1/ε2_at_633_nm": 0.04, "colour_CIELAB": {"L*": 80, "a*": 2, "b*": -1, "C*": 2}, "sunlight_absorbed_by_an_opaque_piece_percent": 36, "daylight_through_a_10_nm_film_percent": 17, "width_of_hyperbolic_range_eV": 0.0, "absorption_of_a_small_sphere_in_water_um2_per_um3": {"400 to 700 nm": 9.9, "700 to 1350 nm": 4.0}, "mean_interband_ε2_from_800_to_2500_nm": 32}, "structure": {"cell": {"a": 4.429, "b": 9.386, "c": 4.421}, "sites": [["V", "2a", 0, 0, 0], ["W", "4i", 0, 0.3337, 0], ["Mo", "2c", 0.5, 0, 0.5], ["Mo", "4j", 0, 0.1653, 0.5]], "relaxed_in": "r²SCAN", "starting_structure": "a calculated one from the Alexandria database"}, "ground_state": {"method": "r²SCAN", "program": "dft", "energy_above_hull_meV_per_atom": 8, "magnetic_order": "none"}, "notes_on_the_results": {"notes": ["The free electrons' plasma energy is 7.04 eV (7.3 along a, 7.0 along b and 6.9 along c). The mean ε₁ first rises through zero at 2.02 eV, but with an ε₂ of 26 that is too damped to count as a plasmon. The lowest zero that is sharp, or has little loss, is the plasmon at 10.91 eV.", "Up to 8 eV, the mean ε₂ of the transitions between bands has local peaks of 35 at 1.3 eV and 26 at 4.4 eV. It is already over 1 at 0.3 eV, the lowest energy that is looked at, so no onset is given. A clear window, in which it stays under 1 just above the plasmon, is looked for only where the plasmon lies under 5 eV.", "At 633 nm, depending on the polarisation, it reflects 57% along a, 60% along b and 59% along c, a contrast of 3 points.", "The absorption of a small sphere of it in water has no strong, clear peak between 0.5 and 5 eV, but rises to 23 μm² per μm³ by 5 eV. The sphere's plasmon needs ε₁ near −3.5 and a small ε₂.", "From 1.96 eV to 2.11 eV, ε₁ is negative for one polarisation and positive for another, and that is the widest of several such stretches. But to count as hyperbolic it has to be larger in size than ε₂ in both, and no such range is 0.05 eV wide. Within that stretch it comes nearest at 2.02 eV, where ε is 1.2 + 25i along a, −1.1 + 27i along b and 0.05 + 26i along c."]}, "run_times": {"this_property": ["r²SCAN single point with independent-particle optics (6 atoms, 600 k-points, 300-point k-mesh for the optics, 102 bands, k·p interpolation between the k-points): 80 s on 4 vCPUs (AMD EPYC)."]}}